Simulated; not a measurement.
{"formula": "BaN2Br2", "space_group": "P-3m1", "property": "orbital make-up of the electronic states", "method": {"name": "r²SCAN+rVV10, with Löwdin's projections of the states", "program": "our DFT code", "known_error": "In our tests on 61 crystals, our DFT code and VASP agreed within 0.05 eV on a centre and 1 point on a share nine times in ten, but another choice of orbitals often changes a share by 10 to 60% of itself, and typically moves a centre by 0.1 eV, or by 0.3 for an early metal's d and 0.7 for a metal's p."}, "notes": ["Our DFT code projects the states on free atoms' orbitals, made orthogonal by Löwdin's method, and our own script averages over energy, so counts and shares are approximate.", "A shell's centre is the mean energy of the middle 80% of its filled states, over all its element's atoms, and its marks are the means around their 10% and 90% points. Its count includes its share of the bonds, so a formally empty shell has one too.", "What a shell has below the lowest energy that is counted, as in the 2s bands of N, O and F, is left out, so its count can be short.", "Energies are from the valence-band top, and states are counted down to −12 eV, or −17 for Ba 5p. A shell may have gaps between its marks, so its centre is a mean and needn't be a level. Weight in a distant band can pull a mark far out, and the centre too.", "The shares of the highest filled and the lowest empty state are means over any states that are degenerate with them. Those within 0.3 eV can differ, since a flatter band nearby can outweigh that state.", "The rest of the states lies in shells that aren't named, such as most elements' outer s, or in no orbital, as between the atoms. Most metals' empty p shells aren't projected on, so their neighbours' counts and shares take in part of that weight.", "The empty d shell of Ba is projected on for the shares, and not for the counts.", "The d shell of Ba is wide enough to take in part of the neighbours' states, so its weight in the filled states can be too high.", "These states are calculated without spin–orbit coupling, which would split Ba 5p and Br 4p.", "The remaining notes are on the crystal's structure and ground state.", "The gap in r²SCAN+rVV10 is typically 20 to 30% too narrow, by our tests."], "structure": {"cell": {"a": 5.08, "c": 7.316}, "sites": [["Ba", "1a", 0, 0, 0], ["N", "2c", 0, 0, 0.4253], ["Br", "2d", "1/3", "2/3", 0.1924]], "relaxed_in": "r²SCAN+rVV10", "starting_structure": "a calculated one from the Alexandria database"}, "values": {"filled_shells": {"Ba 5p": {"electrons_per_atom": 6.0, "centre_eV": -10.84, "lower_mark_eV": -11.4, "upper_mark_eV": -10.5}, "N 2p": {"electrons_per_atom": 3.1, "centre_eV": -5.44, "lower_mark_eV": -7.3, "upper_mark_eV": -4.5}, "Br 4p": {"electrons_per_atom": 5.8, "centre_eV": -0.58, "lower_mark_eV": -1.1, "upper_mark_eV": -0.1}}, "shares_within_0.3_eV_of_the_valence_band_top_percent": {"Br 4p": 96, "Ba 5d": 2, "N 2p": 1, "the rest": 2}, "shares_within_0.3_eV_of_the_conduction_band_bottom_percent": {"N 2p": 80, "Ba 5d": 12, "Br 4p": 2, "the rest": 5}, "shares_of_the_highest_filled_state_percent": {"Br 4p": 99, "the rest": 1}, "shares_of_the_lowest_empty_state_percent": {"N 2p": 72, "Ba 5d": 25, "the rest": 3}}, "ground_state": {"method": "r²SCAN+rVV10", "program": "our DFT code", "energy_above_hull_meV_per_atom": 66, "magnetic_order": "none"}, "notes_on_the_results": {"notes": ["The highest energy at which Ba 5p holds most of the states is −10.46 eV, and the next band begins 2.40 eV above that."]}, "run_times": {"this_property": ["Our DFT code, r²SCAN+rVV10 single point with density of states, 2 runs (5 atoms, 144 k-points, 1,352-point k-mesh for the density of states): 9 to 11 s each on 16 vCPUs (Intel Xeon).", "Of these, the runs added for the analysis of the shells (methods run: r²SCAN+rVV10) used 2.4 vCPU-minutes.", "Of these, the runs added for the analysis of the band edges (methods run: r²SCAN+rVV10) used 2.9 vCPU-minutes.", "A calculation may also rest on runs that weren't added for it."]}}